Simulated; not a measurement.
{"formula": "Y10Sn3Te3", "space_group": "P-62m", "property": "Mössbauer parameters", "of": {"nucleus": "119Sn"}, "method": {"name": "r²SCAN", "program": "dft", "known_error": "In our tests its isomer shifts missed 27 measured ones by 0.12 mm/s on average, and its splittings were typically a quarter off, and too large for tin(II)."}, "notes": ["The parameters are for atoms at rest. Velocities are for the γ ray of 23.87 keV. The splitting has the sign of eQVzz, for the excited level's tabulated quadrupole moment Q of −132 mb (Stone, IAEA, INDC(NDS)-0833, 2021).", "The hyperfine field rests on the calculated magnetic order, leaves out its orbital and dipolar parts, and isn't given as a value. At Sb in Pd₂MnSb it was 15% too large (Phys. Rev. C 13, OSTI 7362589).", "The isomer shift is against CaSnO₃ or SnO₂, from the density at the nucleus by a straight line that is fitted to the measured shifts of 27 sites. How well it ranks similar crystals hasn't been tested.", "Spin–orbit coupling is left out, which can move the gradients at and beside Sn and Te. In our tests it moved some heavy elements' by next to nothing, and Bi's in Bi₂Se₃ by over half.", "The gradients are those of the magnetic state, whose order, uneven filling of the orbitals or slight distortion can give a site a gradient or an asymmetry that the structure's symmetry forbids."], "caution": "The crystal's structure or ground state is in some doubt; see the notes after the results.", "values": {"sites": {"Sn": {"isomer_shift_mm_per_s": 1.75, "quadrupole_splitting_mm_per_s": -0.66, "Vzz_1e21_V_per_m2": 7.88, "asymmetry": 0.32, "Vzz_axis": "along c", "contact_hyperfine_field_T": null}}}, "structure": {"cell": {"a": 9.021, "c": 6.341}, "sites": [["Y", "3f", 0.2471, 0, 0], ["Y", "3g", 0.7514, 0, 0.5], ["Y", "4h", "1/3", "2/3", 0.2489], ["Sn", "3f", 0.6118, 0, 0], ["Te", "3g", 0.3858, 0, 0.5]], "relaxed_in": "r²SCAN", "starting_structure": "a calculated one from the Alexandria database"}, "ground_state": {"method": "r²SCAN", "program": "dft", "energy_above_hull_meV_per_atom": 36, "magnetic_order": "ferromagnetic"}, "notes_on_the_results": {"notes": ["At Sn the calculation gives a contact hyperfine field of −10.9 T, counted as positive along the crystal's net spin moment.", "By Löwdin's projections, Sn's valence shell holds 1.34 s and 3.36 p electrons, of which the p orbital along the axis of Vzz holds 1.08 electrons, and the two across it 1.14 each on average. These counts move charge from anions to cations, so they compare only between sites with like neighbours, and to about 0.03 electron. In our tests an imbalance of under 0.2 electron followed the gradient poorly. In a few test crystals an s electron was worth about +3.6 mm/s of shift, and a p electron −0.4.", "The remaining notes are on the crystal's structure and ground state.", "DFT often gives a metal weak moments that the real one lacks, so this one's may not be real."]}, "run_times": {"this_property": ["r²SCAN single point with electric field gradients, 2 runs (16 atoms, spin-polarised): 1.7 min (288 k-points) and 2.2 min (490 k-points) on 16 vCPUs (AMD EPYC).", "r²SCAN single point (16 atoms, 288 k-points, spin-polarised): 2.3 min on 16 vCPUs (AMD EPYC).", "Together these used 99 vCPU-minutes."]}}